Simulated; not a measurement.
{"formula": "Tl3Ce3ZrSe8", "space_group": "R-3m", "property": "magnetic ordering temperature, exchange couplings and magnons", "method": {"name": "r²SCAN+rVV10 fit to collinear orders' energies, with a classical Monte Carlo", "program": "The DFT code and UppASD 6.0.2", "known_error": "Our tests had too few crystals with such spins to give its error."}, "notes": ["These values belong to the calculated collinear order, which may well not be the real one, and another order would have others.", "The couplings are from the energies of collinear orders, with the relaxed crystal held. 11 runs were made, in cells of up to 30 atoms. The k-meshes have 24 to 50 points.", "The Curie–Weiss temperature is much rougher than an ordering temperature, and can have the wrong sign where couplings compete.", "With the same couplings, quantum spins S would have mean-field and Curie–Weiss temperatures (S + 1)/S times as large as these classical ones.", "The remaining notes are on the crystal's structure and ground state.", "r²SCAN leaves the 4f electron of trivalent Ce at the Fermi level, which can make an insulator a metal. A partly filled 4f shell has several states in r²SCAN, and a calculation can end in one that is up to 0.1 eV per atom above the lowest.", "Beside the open 4f shell of trivalent Ce, Eu or Yb, the gap in r²SCAN+rVV10 usually opens at the 4f levels, and was 4 to 8 times too narrow in our tests on five oxides.", "r²SCAN+rVV10 can choose the wrong magnetic order, or give one to a crystal that really has none."], "caution": "Some of these results are doubtful; see the notes after them.", "values": {"curie_temperature_K": null}, "structure": {"cell": {"a": 8.456, "c": 23.006}, "sites": [["Tl", "9d", 0.5, 0, 0.5], ["Ce", "9e", 0.5, 0, 0], ["Zr", "3a", 0, 0, 0], ["Se", "6c", 0, 0, 0.2617], ["Se", "18h", 0.1538, 0.8462, 0.0675]], "relaxed_in": "r²SCAN+rVV10", "starting_structure": "a calculated one from the Alexandria database"}, "ground_state": {"method": "r²SCAN+rVV10", "program": "dft", "energy_above_hull_meV_per_atom": 34, "magnetic_order": "ferromagnetic", "kind_of_order_is_decided_in_this_method": false}, "notes_on_the_results": {"notes": ["Those differ slightly, which adds to the error of any difference between the runs, and can by itself fail a check.", "The fit is too poor for any of the figures below to be given as a value. Such a misfit comes from couplings of more than two spins, from orbitals that are filled differently in different orders, or from longer couplings than could be fitted.", "They are fitted to E = −Σ J e·e over pairs of unit vectors, so a positive J favours parallel spins. There are 5 couplings, out to 8.5 Å, which take in those of longer bonds. Of the couplings, 4 are too small to tell from none, and taken as none. The fit misses the energies by 4.8 meV per spin, where those energies span 20 meV per spin. The spins are Ce 1.0 μB, by the orders' net moments. Spin–orbit coupling is left out, and the functional describes the f moments of Ce badly, so what follows may be far from the truth.", "The chief couplings in meV, each with the first atom's number of such neighbours: Ce–Ce +4.70 (4 at 7.32 Å).", "All of one atom's couplings add up to: Ce +18.8 meV.", "In the model this order is stable against every small turn, so no spiral, canting or other order lies lower.", "In a classical Monte Carlo (UppASD) it orders at 32 K, against 73 K in mean field. In one direction its order has next to no stiffness, since its layers or chains are hardly coupled or since couplings cancel, and a lone layer or chain of such spins never quite orders. So the Monte Carlo's figure is only an estimate: the temperature at which the order spreads across the finite sample that was simulated, or across one of its layers. Whether and where the real crystal orders would depend on its anisotropy and on quantum fluctuations, which are left out. The Curie–Weiss temperature is +73 K for these classical spins.", "Magnons, by UppASD's linear spin-wave theory without anisotropy: their band is 56 meV wide, and some spins twist almost freely, at least in one direction, so no stiffness is given for the long waves.", "The remaining notes are on the crystal's structure and ground state.", "The magnetic order is undecided, since the lowest states are too close to rank with confidence."]}, "run_times": {"this_property": ["r²SCAN+rVV10 single point, 9 runs (spin-polarised): from 66 s (30 atoms, 25 k-points) to 14 min (30 atoms, 24 k-points) on 16 vCPUs (AMD EPYC), summing to 48 min.", "r²SCAN+rVV10 single point (15 atoms, 50 k-points, spin-polarised): 82 s on 4 vCPUs (AMD EPYC).", "r²SCAN+rVV10 single point (30 atoms, 24 k-points, spin-polarised): 31 s on 16 vCPUs (AMD EPYC).", "UppASD, classical Heisenberg Monte Carlo temperature scan with the model's ground state and spin waves (3 spins and 6 couplings per cell, supercells of some thousands of spins): 30 s on 16 vCPUs (AMD EPYC).", "Together these used 13 vCPU-hours."]}}